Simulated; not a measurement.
{"formula": "MgGeSb2", "space_group": "I-42d", "property": "point defect", "of": {"defect": "C on Sb's site"}, "method": {"name": "HSE06 supercell at one k-point, with the atoms held where r²SCAN+rVV10 left them after a search in PBEsol, and corrected for its size", "program": "VASP 6.6.1, with our DFT code for the band gap and the permittivities, and pydefect 0.10.1 for the correction"}, "notes": ["Charges from +1 to −1 were calculated, in a supercell of 48 atoms whose images lie 11.8 Å apart. There, at one mean-value k-point, away from Γ, VASP relaxed nine defect structures with PBEsol, and then, with r²SCAN+rVV10, the best at each charge that the defect held. A relaxation stops, often at its first step in the second functional, once it is predicted to gain under 4 meV more in the first or 8 meV in the second, and that gain is counted. One that runs out of steps may have up to 50 meV left. The size correction (after Kumagai and Oba) uses a static permittivity of 14.1 to 14.9 by axis.", "Only the nearest neighbours are listed, so longer bonds may be left out.", "A shallow level's depth isn't the hybrid's own, since the model takes its mass and permittivity from the study in r²SCAN.", "The remaining notes are on the crystal's structure and ground state.", "Without spin–orbit coupling, a narrow gap in r²SCAN+rVV10 of a compound of Sb, Te, Hg or Tl can be too wide as well as too narrow.", "With spin–orbit coupling a gap in r²SCAN+rVV10 is usually too narrow, so it needn't be nearer the real one than the gap without."], "caution": "Some of these results are doubtful; see the notes after them.", "structure": {"cell": {"a": 6.41, "c": 12.089}, "sites": [["Mg", "4a", 0, 0, 0], ["Ge", "4b", 0, 0, 0.5], ["Sb", "8d", 0.2717, 0.25, 0.125]], "relaxed_in": "r²SCAN+rVV10", "starting_structure": "a calculated one from the Alexandria database"}, "values": {"host_band_gap_eV": 1.0, "stable_charges": [0, -1], "transition_levels": [{"charges": "0/-1", "above_valence_band_eV": 0.02, "below_conduction_band_eV": 0.98, "kind": "shallow acceptor"}]}, "ground_state": {"method": "r²SCAN+rVV10", "program": "our DFT code", "energy_above_hull_meV_per_atom": 94, "magnetic_order": "none"}, "notes_on_the_results": {"notes": ["VASP then ran HSE06 on two of the defect's structures and on the perfect cell, with the atoms held. Those are the states that were stable in r²SCAN or might become so, and the hybrid hasn't tested any other charge. The valence-band top is the perfect cell's highest level, moved by r²SCAN's step from its k-point to the true top, and the gap of 1.0 eV is HSE06's by our DFT code. These values leave out spin–orbit coupling, which narrows the ground state's gap by 0.16 eV.", "As the Fermi level rises through the gap, the defect's charge goes from 0 to −1. (0/−1) is shallow: no deeper state of its hole was found, and a hydrogen-like model with a calculated band mass of 0.28 free-electron masses binds it by roughly 0.018 eV. No positive state was found to be stable in the gap.", "Counting from the valence-band top, the study from r²SCAN+rVV10's energies, in the same gap, has (0/−1) shallow, about 0.018 eV from the valence-band top by a hydrogen-like model.", "At a charge of −1, it has 2 Ge at 1.99 Å and 2 Mg at 2.21 Å, where Sb had 2 Ge at 2.64 Å and 2 Mg at 2.81 Å, and 2 Mg atoms have moved 0.7 Å towards the defect's site.", "In HSE06 some of the charge is in a band at a charge of 0, so that state is left out.", "These further numbers aren't settled. A state at a charge of 0 isn't counted, since some of the charge is in a band. If it is counted, then by HSE06's own states, at 0 and −1, (0/−1) lies 0.03 eV inside the valence band. The energy of so spread a hole depends on the cell. At its one k-point, the perfect crystal's highest filled level lies 0.34 eV below the valence-band top, and the hole gains up to 0.09 eV by exchange with itself."], "on_the_method": {"known_error": "Only two deep acceptors' levels were checked, which were 0.06 and 0.13 eV deeper than measured."}}, "run_times": {"this_property": ["Our DFT code, r²SCAN single point, 2 runs (8 atoms): 8 s (36 k-points) and 11 s (147 k-points) on 4 vCPUs (AMD EPYC).", "Our DFT code, r²SCAN single point with band energies, 2 runs (8 atoms, 5×5×5 k-mesh): 9 s (bands at 7 k-points) and 21 s (bands at 61 k-points) on 4 vCPUs (AMD EPYC).", "Our DFT code, HSE06 single point with band energies (8 atoms, 75 k-points, bands at 3 k-points): 64 s on 16 vCPUs (AMD EPYC).", "Our DFT code, r²SCAN single point with band energies (8 atoms, 75 k-points, bands at 4 k-points): 7 s on 4 vCPUs (AMD EPYC).", "Our DFT code, r²SCAN DFPT Γ-point phonons, permittivity and Born charges with their ground state (8 atoms, 147 k-points, further k-points of its own for the field's response): 59 s on 16 vCPUs (AMD EPYC).", "pydefect, finite-size charge corrections, 9 runs: 2 to 3 s each on 4 vCPUs, summing to 22 s.", "Its runs, timed or not, include those on the perfect crystal, and the semilocal search for the defect's structures."]}}